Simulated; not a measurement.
{"material": "In(101) on Ta₂B(101) (CuAl₂ structure)", "family": "metal films on borides", "design": {"metal": "In(101)", "substrate": "Ta2B(101)"}, "interface": "In(101) on Ta₂B(101) (CuAl₂ structure)", "metal_structure": "body-centred tetragonal", "model": "A clean film on a clean face, at 0 K. It is strained to a common cell with at least six of its atoms to a layer, and never to a smaller one or a multiple of that, even where the two lattices match, so it usually meets the face at many different sites. The work of adhesion is the work to part them, or twice the metal's surface energy if that is less. The contact angle follows from it by the Young–Dupré equation.", "method": "r²SCAN+rVV10 with PAW at 450 eV, in the DFT code. The learned potential PET-MAD searched for the face's reconstruction and the film's placing, and DFT relaxed the lowest that it found, with the ceramic's lower half held and the film's outer layers rigid. There is no dipole correction. Each material's crystal and surface energy, and an insulator's band edges, were calculated once beforehand, and aren't among this design's timed runs.", "check_against_measurements": {"summary": "The work of adhesion was compared with published wetting, mostly read at second hand (Samsonov 1973, Passerone 2006 and 2007, and others). Nearly all is of liquid drops, whose works were divided by 0.78, the median ratio of the liquids' measured tensions to the calculated surface energies. On 18 pairs, changes were 1.21 J/m² off, against 1.36 for predicting none. All 18 were calculated to wet fully, though 13 were measured at over 90°, perhaps on oxidised faces. Each value is then twice the metal's surface energy, whatever the substrate. With one disputed pair, Cu on TiB₂, the method is no better than predicting no change. The height is unchecked. Those pairs are all on TiB₂, ZrB₂ and HfB₂, so the other borides are unchecked, as are films of Sb, Bi and compounds.", "properties": {"work of adhesion": {"bar": "missed, with an error in a change of 1.21 J/m² where at most 0.45 was allowed, and 55% of signs right where 80% were needed", "least_change_taken_as_resolved": "1.3 J/m²"}}}, "work_of_adhesion_J_per_m2": 1.03, "work_to_part_J_per_m2": 2.86, "work_to_part_before_sides_relax_J_per_m2": 3.25, "work_to_part_by_PET_MAD_J_per_m2": 2.44, "given_back_as_sides_relax_J_per_m2": {"film": 0.28, "ceramic": 0.11}, "contact_angle_degrees": 0, "metal_surface_energy_J_per_m2": 0.52, "ceramic_surface_energy_mean_of_both_faces_J_per_m2": 3.65, "first_layer_above_highest_ceramic_atom_angstrom": 1.85, "first_layer_to_nearest_ceramic_atom": {"In–Ta": {"least_angstrom": 2.77, "mean_angstrom": 2.91, "film_atoms": 7, "film_atoms_near_the_least": 7, "near_means_within_angstrom": 0.35}, "In–B": {"least_angstrom": 2.44, "mean_angstrom": 3.03, "film_atoms": 7, "film_atoms_near_the_least": 3, "near_means_within_angstrom": 0.35}}, "in_the_top_angstrom_of_a_cell_of_the_bare_face": "2 Ta and 1 B", "area_angstrom2": 65.3, "film_principal_strains": [0.0014, -0.0186], "angle_as_laid_between_film_shortest_in_plane_bond_and_face_shortest_repeat_degrees": 37.4, "k_mesh": [5, 2, 1], "crystals": ["Ta₂B is indexed in I4/mcm, with a = 5.775 Å, c = 4.853 Å, as DFT relaxed it. It started from the Crystallography Open Database's entry 1511330, which PET-MAD relaxed first."], "structure_relaxed_by_PET_MAD": {"cell_angstrom": [[3.511, 4.586, 0.0], [-10.739, 4.586, 0.0], [0.0, 0.0, 31.183]], "elements": ["Ta", "Ta", "Ta", "B", "B", "B", "Ta", "Ta", "Ta", "Ta", "Ta", "Ta", "B", "B", "B", "Ta", "Ta", "Ta", "Ta", "Ta", "Ta", "B", "B", "B", "Ta", "Ta", "Ta", "Ta", "Ta", "Ta", "B", "B", "B", "Ta", "Ta", "Ta", "Ta", "Ta", "Ta", "B", "B", "B", "Ta", "Ta", "Ta", "Ta", "Ta", "Ta", "B", "B", "B", "Ta", "Ta", "Ta", "In", "In", "In", "In", "In", "In", "In", "In", "In", "In", "In", "In", "In", "In", "In", "In", "In", "In", "In", "In", "In", "In", "In", "In", "In", "In", "In", "In"], "positions_angstrom": [[-6.762, 3.954, 5.5], [2.738, 3.954, 5.5], [-2.012, 3.954, 5.5], [-5.694, 8.023, 5.976], [0.295, 3.438, 5.976], [-4.455, 3.438, 5.976], [-4.429, 5.758, 6.018], [-9.179, 5.758, 6.018], [0.321, 5.758, 6.018], [-2.055, 6.34, 7.234], [-6.805, 6.34, 7.234], [-0.816, 1.755, 7.234], [-6.669, 8.757, 7.446], [-0.68, 4.171, 7.446], [-5.43, 4.171, 7.446], [-7.874, 3.683, 7.908], [1.626, 3.683, 7.908], [-3.124, 3.683, 7.908], [-4.492, 5.802, 9.08], [-9.242, 5.802, 9.08], [0.258, 5.802, 9.08], [-2.155, 5.293, 9.565], [-6.905, 5.293, 9.565], [-0.916, 0.708, 9.565], [-5.612, 3.084, 9.727], [-6.851, 7.669, 9.727], [-0.862, 3.084, 9.727], [-8.015, 3.634, 11.006], [1.478, 3.634, 11.016], [-3.268, 3.634, 11.023], [-3.172, 6.029, 11.108], [-7.922, 6.03, 11.091], [-1.941, 1.445, 11.11], [-5.609, 5.567, 11.64], [0.368, 0.979, 11.636], [-0.86, 5.562, 11.65], [-5.775, 3.095, 12.809], [-7.03, 7.684, 12.789], [-1.042, 3.09, 12.811], [-4.69, 7.219, 13.317], [1.284, 2.61, 13.322], [-3.463, 2.625, 13.36], [-3.332, 5.062, 13.473], [-8.091, 5.06, 13.418], [1.41, 5.04, 13.468], [-5.725, 5.66, 14.786], [0.271, 1.017, 14.826], [-0.946, 5.593, 14.856], [-5.704, 8.0, 14.668], [0.307, 3.349, 14.696], [-4.458, 3.39, 14.732], [-3.395, 7.617, 15.288], [-8.127, 7.347, 15.29], [-2.136, 2.856, 15.317], [-0.878, 4.017, 17.696], [1.847, 5.09, 17.021], [-3.434, 5.217, 16.733], [-4.487, 2.627, 17.357], [-5.818, 7.922, 17.127], [-6.834, 5.011, 17.466], [1.182, 1.913, 17.659], [-1.609, 0.896, 20.093], [1.454, 2.299, 20.49], [-4.2, 2.814, 20.3], [-1.312, 4.217, 20.51], [-6.646, 4.872, 20.382], [-3.749, 6.171, 19.737], [-9.752, 3.567, 20.166], [-0.402, 2.668, 22.983], [2.637, 3.978, 22.983], [-2.968, 4.633, 22.983], [-3.44, 1.358, 22.983], [-5.535, 6.599, 22.983], [-6.007, 3.323, 22.983], [-8.574, 5.288, 22.983], [-2.384, 2.738, 25.683], [0.655, 4.048, 25.683], [-4.951, 4.703, 25.683], [-1.912, 6.013, 25.683], [-7.518, 6.668, 25.683], [-7.99, 3.393, 25.683], [0.183, 0.773, 25.683]]}, "structure_relaxed_by_DFT": {"cell_angstrom": [[3.511, 4.586, 0.0], [-10.739, 4.586, 0.0], [0.0, 0.0, 31.183]], "elements": ["Ta", "Ta", "Ta", "B", "B", "B", "Ta", "Ta", "Ta", "Ta", "Ta", "Ta", "B", "B", "B", "Ta", "Ta", "Ta", "Ta", "Ta", "Ta", "B", "B", "B", "Ta", "Ta", "Ta", "Ta", "Ta", "Ta", "B", "B", "B", "Ta", "Ta", "Ta", "Ta", "Ta", "Ta", "B", "B", "B", "Ta", "Ta", "Ta", "Ta", "Ta", "Ta", "B", "B", "B", "Ta", "Ta", "Ta", "In", "In", "In", "In", "In", "In", "In", "In", "In", "In", "In", "In", "In", "In", "In", "In", "In", "In", "In", "In", "In", "In", "In", "In", "In", "In", "In", "In"], "positions_angstrom": [[-6.762, 3.954, 5.5], [2.738, 3.954, 5.5], [-2.012, 3.954, 5.5], [-5.694, 8.023, 5.976], [0.295, 3.438, 5.976], [-4.455, 3.438, 5.976], [-4.429, 5.758, 6.018], [-9.179, 5.758, 6.018], [0.321, 5.758, 6.018], [-2.055, 6.34, 7.234], [-6.805, 6.34, 7.234], [-0.816, 1.755, 7.234], [-6.669, 8.757, 7.446], [-0.68, 4.171, 7.446], [-5.43, 4.171, 7.446], [-7.874, 3.683, 7.908], [1.626, 3.683, 7.908], [-3.124, 3.683, 7.908], [-4.492, 5.802, 9.08], [-9.242, 5.802, 9.08], [0.258, 5.802, 9.08], [-2.155, 5.293, 9.565], [-6.905, 5.293, 9.565], [-0.916, 0.708, 9.565], [-5.612, 3.084, 9.727], [-6.851, 7.669, 9.727], [-0.862, 3.084, 9.727], [-8.014, 3.647, 10.975], [1.476, 3.65, 10.99], [-3.261, 3.648, 11.0], [-3.21, 6.063, 11.143], [-7.958, 6.059, 11.112], [-1.977, 1.476, 11.147], [-5.634, 5.548, 11.615], [0.346, 0.97, 11.608], [-0.879, 5.547, 11.633], [-5.73, 3.086, 12.804], [-6.995, 7.68, 12.761], [-1.001, 3.088, 12.81], [-4.666, 7.184, 13.245], [1.312, 2.59, 13.274], [-3.425, 2.601, 13.323], [-3.314, 5.018, 13.459], [-8.085, 5.017, 13.37], [1.424, 4.993, 13.464], [-5.718, 5.627, 14.684], [0.289, 0.968, 14.702], [-0.96, 5.579, 14.774], [-5.702, 7.964, 14.627], [0.316, 3.324, 14.708], [-4.433, 3.364, 14.713], [-3.426, 7.626, 15.256], [-8.083, 7.226, 15.248], [-2.093, 2.846, 15.314], [-1.085, 4.111, 17.747], [1.604, 4.916, 16.671], [-3.501, 5.196, 16.586], [-4.585, 2.63, 17.266], [-5.849, 7.946, 17.065], [-6.908, 5.081, 17.377], [0.826, 1.98, 17.421], [-1.71, 0.925, 19.937], [1.385, 2.27, 20.291], [-4.248, 2.905, 20.164], [-1.317, 4.273, 20.494], [-6.804, 4.83, 20.272], [-3.866, 6.206, 19.893], [-9.907, 3.563, 20.062], [-0.548, 2.5, 22.87], [2.491, 3.811, 22.87], [-3.115, 4.466, 22.87], [-3.587, 1.19, 22.87], [-5.682, 6.431, 22.87], [-6.154, 3.156, 22.87], [-8.72, 5.121, 22.87], [-2.53, 2.57, 25.569], [0.509, 3.88, 25.569], [-5.097, 4.536, 25.569], [-2.058, 5.846, 25.569], [-7.664, 6.501, 25.569], [-8.136, 3.225, 25.569], [0.037, 0.605, 25.569]]}, "work_of_adhesion_is_capped": "The calculated work to part is larger than the metal's own work of cohesion, so the work of adhesion is the latter. The work to part is the interface's, and a margin of under about 0.1 J/m² doesn't settle which would break first.", "notes_on_the_results": {"warnings": ["Relaxed from where they part, the two sides would give 2.91 J/m². The work to part is less, since a side lies lower when it's relaxed as it was first made."]}, "run_times": ["search of a film's placings with PET-MAD (82 atoms): 67 s on 16 vCPUs (AMD EPYC).", "r²SCAN+rVV10 relaxation of a slab, 5 runs (28 to 82 atoms): 68 to 427 s each on 16 vCPUs (AMD EPYC, Intel Xeon)."]}